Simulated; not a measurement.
{"formula": "Y4Ga2S", "space_group": "C2/m", "property": "electric field gradients and quadrupole couplings", "method": {"name": "r²SCAN", "program": "dft", "known_error": "In our tests on 74 crystals, none a known magnet or with a U, 83 quadrupole couplings lay typically 10% from the measured ones, but small ones can be far off, and in four salts with nearly degenerate d orbitals Fe's Mössbauer splittings were mostly 1.6 to 3 times too large."}, "notes": ["The gradients are for atoms at rest. Vzz is the tensor's principal value of largest size. A coupling is the size of eQVzz/h, for the isotope's tabulated quadrupole moment Q (Stone, IAEA, INDC(NDS)-0833, 2021). A site's number counts its element's sites in the structure's order.", "The gradients are those of the magnetic state, whose order, uneven filling of the orbitals or slight distortion can give a site a gradient or an asymmetry that the structure's symmetry forbids. Where it makes a site's atoms differ, the largest is given. An NQR line leaves out the hyperfine field of that order, which would split it."], "caution": "Some of these results are doubtful; see the notes after them.", "values": {"sites": {"Y1": {"Vzz_1e21_V_per_m2": -3.76, "asymmetry": 0.59}, "Y2": {"Vzz_1e21_V_per_m2": 3.4, "asymmetry": 0.82}, "Ga": {"Vzz_1e21_V_per_m2": 2.86, "asymmetry": 0.9, "Vzz_axis": "at 41° to its shortest bond (to Ga)", "isotope": "69Ga", "quadrupole_coupling_size_MHz": 11.8, "highest_NQR_line_MHz": 6.67}, "S": {"Vzz_1e21_V_per_m2": -1.26, "asymmetry": 0.92, "isotope": "33S", "quadrupole_coupling_size_MHz": 2.11, "highest_NQR_line_MHz": 1.2}}}, "structure": {"cell": {"a": 12.041, "b": 4.121, "c": 8.477, "beta": 124.82}, "sites": [["Y", "4i", 0.0857, 0, 0.376], ["Y", "4i", 0.324, 0, 0.9103], ["Ga", "4i", 0.3803, 0, 0.3343], ["S", "2a", 0, 0, 0]], "relaxed_in": "r²SCAN", "starting_structure": "a calculated one from the Alexandria database"}, "ground_state": {"method": "r²SCAN", "program": "dft", "energy_above_hull_meV_per_atom": 35, "magnetic_order": "antiferromagnetic"}, "notes_on_the_results": {"notes": ["By Löwdin's projections, Ga's p orbital along the axis of Vzz holds 0.85 electrons, and the two across it 0.92 each on average. These counts move charge from anions to cations, so they compare only between sites with like neighbours, and to about 0.03 electron. In our tests an imbalance of under 0.2 electron followed the gradient poorly.", "At Y1, Y2 and S, a coarser mesh of k-points may change the gradient by up to a quarter, or by 0.04 × 10²¹ V/m² where it is small.", "Where the asymmetry is near 1, Vzz's sign and axis say little.", "The remaining notes are on the crystal's structure and ground state.", "Only some starts reach its moments, and DFT often gives such a metal moments that the real one lacks, so this one's may not be real."]}, "run_times": {"this_property": ["r²SCAN single point with electric field gradients, 2 runs (14 atoms, spin-polarised): 54 s (288 k-points) and 91 s (648 k-points) on 16 vCPUs (AMD EPYC).", "r²SCAN single point (14 atoms, 288 k-points, spin-polarised): 47 s on 16 vCPUs (AMD EPYC).", "Together these used 51 vCPU-minutes."]}}